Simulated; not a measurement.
{"formula": "Sb2O5", "space_group": "C2/c", "property": "relaxed structure and ground state", "method": {"name": "r²SCANh", "program": "dft", "in_general": "The crystal is relaxed with density functional theory in a plane-wave PAW code, using r²SCANh, a hybrid of r²SCAN with a tenth of exact exchange, with spin. DFT starts from a learned potential's guess (PET-MAD or PET-OMat) where that lies near the starting structure, and from the starting structure too where the guess goes far. A few collinear magnetic orders are tried wherever a moment survives, and the relaxation keeps the starting symmetry unless such an order lowers it. All this is at 0 K, for perfectly ordered crystals, without zero-point energy, spin–orbit coupling, a Hubbard U or long-range dispersion forces. Here r²SCAN relaxes each crystal first and searches its magnetic orders. r²SCANh then relaxes it again on a coarser k-mesh, and its energy is corrected to the usual mesh by the change that r²SCAN shows between the two. That leaves an error of about 2 meV per atom in an insulator, and up to 20 in a metal. Where both functionals give a crystal no moments and a gap of over 0.15 eV, and r²SCAN shows that the coarser mesh displaces its structure, that is corrected in the same way.", "caveats": ["This is the usual monoclinic Sb₂O₅. An early report has it as cubic."]}, "values": {"volume_Å3_per_atom": 11.39, "density_g_per_cm3": 6.74, "formation_energy_eV_per_atom": -1.409, "band_gap_eV": 2.31, "least_direct_gap_eV": 2.34, "magnetic_order": "none"}, "structure": {"cell": {"a": 12.648, "b": 4.782, "c": 5.428, "beta": 103.79}, "sites": [["Sb", "8f", 0.1381, 0.2417, 0.2803], ["O", "4e", 0, 0.4183, 0.25], ["O", "8f", 0.1036, 0.0835, 0.9521], ["O", "8f", 0.2027, 0.4212, 0.6233]], "relaxed_in": "r²SCANh", "starting_structure": "a measured one from the Crystallography Open Database", "before_relaxation": {"space_group": "C2/c", "cell": {"a": 12.646, "b": 4.782, "c": 5.425, "beta": 103.91}, "sites": [["Sb", "8f", 0.1378, 0.2409, 0.2798], ["O", "4e", 0, 0.4194, 0.25], ["O", "8f", 0.1029, 0.0853, 0.949], ["O", "8f", 0.2029, 0.4201, 0.6248]]}}, "measured": ["Measured at an unlisted temperature: a = 12.646 Å, b = 4.782 Å, c = 5.425 Å and β = 103.91° (Jansen, Acta Crystallographica B, 1979; COD 9011205). The relaxed volume is 0.1% larger. In the measured cell, the relaxed fractional coordinates put every atom within 0.02 Å of its measured place."], "notes_on_the_results": {"notes": ["Relaxed Sb₂O₅: space group C2/c, 14 atoms in the primitive cell, 11.39 Å³ per atom, 6.74 g/cm³", "Neighbours: Sb has 6 O at 1.89 to 2.11 Å [SbO₆ octahedron, uneven bonds, angles 77 to 96°]. O1 has 2 Sb at 1.91 Å (128° apart). O2 has 2 Sb at 1.89 and 1.92 Å (139° apart). O3 has 3 Sb (1 at 2.04, 1 at 2.08 and 1 at 2.11 Å). The shortest Sb–Sb distance is 3.24 Å.", "Formation energy: −1.409 eV per atom, from rhombohedral Sb (space group R-3m) and O₂ molecules.", "Magnetism: no moments.", "r²SCAN had relaxed the crystal to 11.53 Å³ per atom.", "Band gap (r²SCANh): 2.31 eV, indirect, from a point near k = (0.24, 0, −0.15) to Γ. At their nearest, the two edges' k-points lie 0.19 Å⁻¹ apart. The least direct gap is 2.34 eV, at Γ. On this structure r²SCAN's gap is 1.49 eV, and its least direct gap is 1.53 eV. Here k is in the reciprocal axes of the conventional cell."]}, "run_times": {"this_calculation": ["r²SCAN single point, 3 runs (14 atoms): from 4 s (36 k-points) to 16 s (240 k-points) on 4 vCPUs (AMD EPYC), summing to 31 s.", "r²SCAN single point (14 atoms, 288 k-points): 24 s on 16 vCPUs (Intel Xeon).", "r²SCAN relaxation (14 atoms, 60 k-points, 7 steps): 8 s on 16 vCPUs (AMD EPYC).", "r²SCANh relaxation (14 atoms, 36 k-points, 6 steps): 35 s on 16 vCPUs (AMD EPYC).", "r²SCAN single point with band energies (14 atoms, 60 k-points, bands at 135 k-points): 15 s on 16 vCPUs (Intel Xeon).", "r²SCAN single point with band energies (14 atoms, 60 k-points, bands at 15 k-points): 6 s on 4 vCPUs (AMD EPYC).", "r²SCANh single point with band energies (14 atoms, 100 k-points, bands at 3 k-points): 36 s on 16 vCPUs (Intel Xeon).", "Together these used 34 vCPU-minutes."]}}